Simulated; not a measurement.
{"formula": "Hf2Cu", "space_group": "C2/m", "property": "Bader charges", "method": {"name": "r²SCAN, with Bader's analysis of the density", "program": "our DFT code", "known_error": "In our tests on over 100 crystals, our DFT code's and VASP's mean charges of an element differed by 0.01 e in the median, and by about 0.3 e at most, in perchlorates, where our DFT code's match a calculation with all the electrons."}, "notes": ["Sites are numbered by element in the order of the structure's list, and are given only where an element's atoms differ by 0.05 e or more.", "A Bader charge is not an oxidation state: in a salt it's usually smaller, and in an alloy it also counts how the atoms share the space.", "Our own script averages the atoms' charges, and gives any maximum of the density on a bond between two like atoms of a non-metal or metalloid to those atoms.", "Electrons between the atoms, as in an electride, count as an atom's unless the density has a maximum there.", "The values leave out spin–orbit coupling."], "values": {"mean_charges_e": {"Hf": 0.73, "Cu": -1.45}, "charges_of_unlike_sites_e": {"Hf1": 1.04, "Hf2": 0.41}, "mean_basin_volumes_Å3": {"Hf": 18.7, "Cu": 18.9}}, "structure": {"cell": {"a": 10.597, "b": 3.228, "c": 7.963, "beta": 124.33}, "sites": [["Hf", "4i", 0.0756, 0, 0.3392], ["Hf", "4i", 0.341, 0, 0.9383], ["Cu", "4i", 0.3672, 0, 0.3478]], "relaxed_in": "r²SCAN", "starting_structure": "a guess, made by putting other elements into another crystal's structure, and relaxing or resizing it with learned potentials"}, "ground_state": {"method": "r²SCAN", "program": "our DFT code", "energy_above_hull_meV_per_atom": 72, "magnetic_order": "none"}, "notes_on_the_results": {"notes": ["The remaining notes are on the crystal's structure and ground state.", "The crystal lies 72 meV per atom above another structure of this formula, a measured one (COD 1524980) in space group I4/mmm."]}, "run_times": {"this_property": ["Our DFT code, r²SCAN single point with Bader charges (6 atoms, 882 k-points): 85 s on 4 vCPUs (Intel Xeon)."]}}